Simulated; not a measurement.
{"formula": "Rh6Sn4B", "space_group": "P6_3/mmc", "property": "surface energy and work function", "of": {"face": "(1 0 -1 1)", "terminations": ["B, with Rh at 0.32 Å beneath it as cut", "Rh, with Sn at 0.09 Å beneath it as cut"]}, "method": {"name": "r²SCAN on a slab", "program": "dft", "known_error": "In our r²SCAN tests, work functions were 0.2 eV too low on average and up to 0.7 (37 faces of 16 crystals), and five elements' mean surface energies within 21% of measurement; compounds' are untested."}, "notes": ["The surface stress is rough: in our test on one face of a metal, it went from 0.8 to 1.9 N/m with the mesh and the thickness.", "The cut breaks 17.1 Rh–Sn (2.69 to 2.83 Å), 12.2 Rh–Rh (2.79 to 3.05 Å), 3.7 Rh–B (2.08 Å) and 2.4 Sn–Sn (3.24 Å) bonds per nm², for the two new faces together.", "The slab's two sides differ, so its energy and stress are their means, and any pair of numbers is in the order of the terminations.", "The slab is bare and stoichiometric. A learned potential (PET-OMat) chose its cut and starting positions, from which r²SCAN relaxed it, with its middle held. A reconstruction may have been missed, and no other thickness was tried.", "The values leave out spin–orbit coupling."], "structure": {"cell": {"a": 5.614, "c": 13.752}, "sites": [["Rh", "12k", 0.1679, 0.3358, 0.0936], ["Sn", "2b", 0, 0, 0.25], ["Sn", "2c", "1/3", "2/3", 0.25], ["Sn", "4f", "1/3", "2/3", 0.5759], ["B", "2a", 0, 0, 0]], "relaxed_in": "r²SCAN", "starting_structure": "a measured one from the Crystallography Open Database", "slab": {"atoms": 66, "thickness_A": 13.8, "surface_cell": {"a": 5.61, "b": 14.85, "gamma": 79.1}}}, "values": {"mean_surface_energy_J_per_m2": 1.47, "work_function_eV": [4.49, 4.48], "mean_tensile_surface_stress_averaged_over_directions_N_per_m": 1.2, "outer_atoms_move_out_from_slab_middle_A": [{"B": -0.15}, {"Rh": -0.04}]}, "ground_state": {"method": "r²SCAN", "program": "dft", "energy_above_hull_meV_per_atom": 0, "magnetic_order": "none"}, "notes_on_the_results": {"notes": ["Another cut of this face gives 1.56 J/m², as the mean of its two sides."]}, "run_times": {"this_property": ["The learned potential PET-OMat, first guess at the structure, which DFT may not use (22 atoms): 8 s on 4 vCPUs (Intel Xeon).", "The learned potential PET-OMat, screening and relaxations of candidate slabs, 4 runs: from 58 s (at most 112 atoms, 1 face) to 4.8 min (at most 112 atoms, 11 faces) on 16 vCPUs (AMD EPYC), summing to 8.9 min.", "r²SCAN relaxation in a fixed cell, 5 runs (cell with vacuum): from 20 s (22 atoms, 49 k-points, 5 steps) to 3.7 min (66 atoms, 21 k-points, 5 steps) on 16 vCPUs (AMD EPYC), summing to 9.8 min.", "r²SCAN single point, 9 runs: from 16 s (22 atoms, 500 k-points) to 5.2 min (66 atoms, 40 k-points, cell with vacuum) on 16 vCPUs (AMD EPYC), summing to 17 min.", "Together these used 9.5 vCPU-hours.", "These runs were for 5 cuts of its faces together."]}}